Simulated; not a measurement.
{"material": "amorphous SiO₂/largely crystalline HfO₂ with an oxide layer of 50% Tl and 50% Y", "family": "dipole layers between amorphous silica and largely crystalline hafnia", "design": {"dopant": "Y", "codopant": "Tl", "share": 50}, "added_cations_1e14_per_cm2": {"Tl": 3.63, "Y": 3.63}, "method": "Learned potentials made this structure. NEP89 quenched the two films, and PET-MAD relaxed them, and then, with every mass set to 25 u, melted the middle of the stack at 5000 K, held it at 3200 K for 4.5 ps, cooled it to 1400 K in 9 ps and then to 100 K, and relaxed it. r²SCAN at 500 eV (PAW, Γ point, dipole correction) then relaxed it for up to 12 steps, towards 0.12 eV/Å. Atoms tagged 0 stayed where the potentials put them, and those tagged 2 moved as one body. The undoped stacks' and crystalline oxides' values were calculated beforehand in the DFT code, with the same PAW files. A threshold shift is the vacuum step of a blank, which is the same stack with a layer of HfO₂, less this stack's.", "check_against_measurements": "This method missed its check: for six elements, differences between mean shifts were 0.32 V off, where 0.25 was allowed and predicting no change gives 0.44. That supports a large change's direction, and not its size. The other quantities are unchecked. No measured shift was compared for Tl. Measured with Y alone, in other stacks: −0.14 V for 0.1 nm of its oxide, and −0.22 V for 0.7 nm (Zheng et al., IEEE Transactions on Electron Devices, 2022).", "limits": "There is no silicon channel, gate metal or fixed charge, and the layer was put at the interface by hand. The potentials have no explicit long-range electrostatics. PET-MAD's energies favour large dipoles more than r²SCAN's do, so it probably exaggerates differences between layers. The slab's free faces can set its gap. The melt's height is fixed by an assumed volume for each oxide, which the added thickness mostly repeats.", "note": "This is one small glass. Its step scatters from glass to glass by 0.6 to 1.2 V, depending on the layer, so only the mean of many is a prediction. A state's shares are as the DFT code divides it among the atoms, and another division would give other shares.", "zero_of_the_shifts": "The blank only adds HfO₂ to HfO₂, which should shift nothing, yet its vacuum step lies 0.26 ± 0.05 V from that of the stack with no layer, for an unknown cause. So the zero of these shifts is unsure by about that much, and those from the blank were mostly more negative than the measured ones.", "threshold_shift_of_all_cells_V": {"mean": -0.823, "standard_error": 0.08, "cells": 124, "mean_from_the_stack_with_no_layer": -0.56}, "r2SCAN": {"vacuum_step_hafnia_less_silica_eV": -1.639, "slab_gap_eV": 3.507, "highest_filled_state_shares": {"O": 0.58, "Si": 0.01, "Hf": 0.02, "Tl": 0.38, "Y": 0.01}, "lowest_empty_state_shares": {"O": 0.4, "Si": 0.0, "Hf": 0.18, "Tl": 0.41, "Y": 0.02}, "threshold_shift_V": 0.641, "largest_force_left_eV_per_angstrom": 0.179, "dopants": {"Tl": {"effective_coordination_number": 3.27, "oxygen_bond_angstrom": 2.59, "share_of_its_oxygens_on_Si": 0.43, "share_of_its_oxygens_on_Hf": 0.71}, "Y": {"effective_coordination_number": 5.25, "oxygen_bond_angstrom": 2.251, "share_of_its_oxygens_on_Si": 0.65, "share_of_its_oxygens_on_Hf": 0.47}}, "Si_O_Si_bridges": 41, "oxygens_on_one_Si": 14, "O_O_bonds": 0}, "structure_from_the_learned_potentials": {"cell_angstrom": [10.5, 10.5, 29.0], "elements": "O O Si Si Si Si O Si O O O Si O O O O O O O O Si Si Si Si O O O O O O O Si O O O O O O Si O Si O O O Si Si Si Si O O Si Si Si O O O Si O O O O O O Si Si Si O O O O O O Hf O O O Hf O Hf O O Hf Hf O Hf O O O O Hf O Hf Hf O O O O O O O O O O O O O O O O Hf O O Hf Hf O Hf O O O O Hf Hf Hf O Hf Hf Hf Hf O O O O O O Hf O O O O Hf Hf O O Hf O Tl O Tl O O O O Y O Tl Y Y O Y Tl", "tags": "0100001111100111010100100100001000100110110110111110111110110001001100001121112222212221222111221122212121111112122221121212122112112221121121211111111111111111", "positions_angstrom": [[1.488, 1.186, 6.874], [3.482, 1.378, 9.835], [5.208, 3.607, 6.218], [2.001, 6.512, 8.439], [0.108, 1.765, 7.568], [2.524, 10.424, 6.648], [9.205, 3.419, 11.219], [2.732, 10.272, 16.99], [2.595, 3.358, 11.124], [6.257, 1.214, 10.863], [9.21, 1.021, 11.645], [10.142, 4.735, 7.868], [2.964, 9.984, 8.167], [9.943, 9.977, 9.831], [4.811, 9.612, 10.124], [8.86, 5.405, 14.446], [0.076, 7.246, 5.074], [9.1, 7.657, 13.01], [6.92, 10.474, 6.087], [5.537, 10.031, 12.669], [5.449, 0.636, 6.42], [6.545, 5.991, 6.36], [3.702, 4.53, 11.306], [3.738, 6.014, 6.083], [5.057, 3.62, 7.834], [6.767, 4.102, 9.962], [7.717, 6.801, 5.604], [5.443, 2.107, 5.741], [2.614, 6.814, 5.25], [1.752, 9.341, 5.716], [2.256, 7.184, 9.873], [5.653, 4.68, 8.898], [9.348, 0.839, 7.059], [1.266, 7.563, 7.443], [9.178, 7.676, 10.148], [9.539, 5.99, 7.048], [3.376, 6.123, 7.668], [2.39, 8.354, 12.366], [8.291, 4.459, 10.405], [9.103, 8.836, 6.189], [6.028, 10.153, 11.112], [0.077, 1.862, 9.183], [10.342, 3.314, 7.088], [2.354, 8.909, 16.203], [9.015, 2.438, 12.484], [9.23, 7.217, 6.004], [2.683, 1.725, 11.2], [9.076, 6.988, 14.534], [4.426, 5.015, 9.94], [9.071, 4.591, 9.027], [10.327, 0.89, 10.458], [4.172, 0.146, 9.046], [1.97, 7.098, 11.474], [10.152, 2.37, 13.609], [8.294, 5.731, 11.404], [0.458, 6.521, 11.655], [9.376, 6.922, 11.579], [7.96, 9.428, 8.284], [1.242, 0.966, 11.25], [7.381, 9.304, 10.831], [6.523, 4.466, 5.792], [3.907, 4.44, 5.655], [3.986, 0.092, 5.901], [8.563, 9.117, 9.756], [1.427, 7.761, 5.826], [8.323, 10.082, 6.857], [4.683, 4.121, 12.534], [2.955, 5.841, 11.992], [5.176, 6.732, 5.893], [1.083, 5.178, 8.479], [6.45, 5.825, 8.01], [5.37, 0.556, 8.04], [7.26, 6.784, 19.783], [3.923, 10.22, 18.206], [7.461, 4.201, 22.103], [6.819, 0.66, 18.114], [5.91, 7.549, 15.841], [9.163, 0.354, 20.195], [7.462, 7.982, 23.482], [0.466, 6.735, 21.901], [3.961, 4.207, 22.113], [5.712, 5.318, 22.386], [3.959, 7.985, 23.488], [5.515, 7.941, 20.057], [5.712, 0.074, 22.395], [0.461, 4.206, 22.112], [9.211, 1.436, 23.875], [3.921, 5.021, 18.299], [2.21, 1.441, 23.882], [3.961, 2.737, 23.506], [5.711, 1.438, 23.872], [9.087, 4.538, 18.187], [5.874, 9.24, 18.504], [1.364, 0.35, 17.706], [2.211, 9.133, 23.919], [2.211, 3.886, 23.926], [5.052, 7.456, 17.673], [6.407, 3.067, 17.06], [9.208, 3.881, 23.924], [0.464, 9.46, 22.102], [3.954, 1.488, 21.919], [7.286, 5.397, 18.216], [2.21, 6.691, 23.866], [7.661, 8.319, 18.576], [7.46, 1.483, 21.917], [9.206, 5.865, 20.12], [0.226, 5.859, 17.923], [5.751, 2.651, 20.029], [5.803, 1.965, 14.859], [5.387, 1.257, 16.588], [0.127, 8.612, 19.372], [3.949, 6.736, 21.902], [5.583, 4.021, 18.564], [0.463, 7.983, 23.487], [5.713, 9.129, 23.914], [2.211, 0.079, 22.4], [7.461, 9.456, 22.096], [2.217, 5.6, 20.316], [4.158, 2.318, 18.089], [3.96, 9.46, 22.103], [1.498, 7.127, 16.624], [0.461, 2.736, 23.507], [3.952, 6.639, 19.498], [9.212, 6.686, 23.854], [0.625, 6.737, 19.749], [9.211, 5.317, 22.386], [2.211, 5.323, 22.391], [4.136, 1.223, 19.785], [5.694, 5.432, 20.216], [5.714, 3.883, 23.925], [9.123, 3.638, 16.507], [2.601, 5.925, 15.68], [5.709, 6.689, 23.853], [0.463, 1.488, 21.92], [7.461, 2.734, 23.503], [2.298, 0.359, 20.294], [7.854, 7.723, 15.352], [9.21, 9.126, 23.912], [5.836, 5.552, 15.293], [7.52, 1.548, 19.797], [9.213, 0.073, 22.396], [5.91, 9.622, 16.369], [7.46, 6.73, 21.899], [0.513, 10.463, 19.496], [5.696, 0.076, 20.259], [8.773, 9.688, 16.627], [3.472, 0.644, 15.824], [0.515, 0.209, 13.813], [2.295, 7.418, 18.571], [3.398, 1.226, 12.556], [10.43, 7.391, 15.382], [8.705, 3.02, 19.357], [7.356, 3.872, 15.17], [4.609, 7.779, 14.383], [1.956, 3.622, 18.252], [3.659, 9.624, 13.634], [4.019, 5.705, 14.122], [7.61, 2.791, 13.174], [5.576, 2.026, 12.697], [0.52, 4.046, 14.976]]}, "structure_after_r2SCAN": {"cell_angstrom": [10.5, 10.5, 29.0], "elements": "O O Si Si Si Si O Si O O O Si O O O O O O O O Si Si Si Si O O O O O O O Si O O O O O O Si O Si O O O Si Si Si Si O O Si Si Si O O O Si O O O O O O Si Si Si O O O O O O Hf O O O Hf O Hf O O Hf Hf O Hf O O O O Hf O Hf Hf O O O O O O O O O O O O O O O O Hf O O Hf Hf O Hf O O O O Hf Hf Hf O Hf Hf Hf Hf O O O O O O Hf O O O O Hf Hf O O Hf O Tl O Tl O O O O Y O Tl Y Y O Y Tl", "tags": "0100001111100111010100100100001000100110110110111110111110110001001100001121112222212221222111221122212121111112122221121212122112112221121121211111111111111111", "positions_angstrom": [[1.488, 1.186, 6.874], [3.456, 1.342, 9.871], [5.208, 3.607, 6.218], [2.001, 6.512, 8.439], [0.108, 1.765, 7.568], [2.524, 10.424, 6.648], [9.327, 3.52, 11.189], [3.018, 10.233, 16.838], [2.542, 3.338, 11.109], [6.277, 1.125, 10.833], [9.115, 1.105, 11.589], [10.142, 4.735, 7.868], [2.964, 9.984, 8.167], [9.919, 9.996, 9.877], [4.809, 9.568, 10.083], [9.053, 5.459, 14.167], [0.076, 7.246, 5.074], [9.239, 7.763, 12.877], [6.92, 10.474, 6.087], [5.527, 9.957, 12.626], [5.449, 0.636, 6.42], [6.545, 5.991, 6.36], [3.678, 4.487, 11.28], [3.738, 6.014, 6.083], [5.057, 3.62, 7.834], [6.771, 4.1, 9.96], [7.717, 6.801, 5.604], [5.443, 2.107, 5.741], [2.614, 6.814, 5.25], [1.752, 9.341, 5.716], [2.278, 7.178, 9.872], [5.653, 4.68, 8.898], [9.348, 0.839, 7.059], [1.266, 7.563, 7.443], [9.272, 7.661, 10.046], [9.539, 5.99, 7.048], [3.376, 6.123, 7.668], [2.348, 8.312, 12.37], [8.293, 4.495, 10.388], [9.103, 8.836, 6.189], [6.034, 10.066, 11.076], [0.08, 1.866, 9.179], [10.342, 3.314, 7.088], [2.613, 8.881, 16.017], [8.83, 2.526, 12.362], [9.23, 7.217, 6.004], [2.639, 1.704, 11.218], [9.283, 7.03, 14.369], [4.41, 4.986, 9.93], [9.043, 4.595, 8.995], [10.279, 0.93, 10.458], [4.172, 0.146, 9.046], [1.986, 7.05, 11.464], [9.627, 2.427, 13.754], [8.275, 5.797, 11.35], [0.484, 6.416, 11.597], [9.432, 6.922, 11.487], [7.96, 9.428, 8.284], [1.16, 1.022, 11.308], [7.383, 9.195, 10.813], [6.523, 4.466, 5.792], [3.907, 4.44, 5.655], [3.986, 0.092, 5.901], [8.578, 9.089, 9.736], [1.427, 7.761, 5.826], [8.323, 10.082, 6.857], [4.646, 4.027, 12.491], [2.988, 5.817, 11.984], [5.176, 6.732, 5.893], [1.083, 5.178, 8.479], [6.45, 5.825, 8.01], [5.37, 0.556, 8.04], [7.549, 6.696, 19.618], [4.2, 10.158, 18.041], [7.752, 4.132, 21.927], [7.144, 0.562, 17.956], [6.134, 7.491, 15.673], [9.44, 0.265, 20.034], [7.753, 7.913, 23.306], [0.758, 6.667, 21.724], [4.253, 4.138, 21.936], [6.003, 5.249, 22.21], [4.251, 7.916, 23.312], [5.797, 7.846, 19.889], [6.003, 0.005, 22.218], [0.753, 4.137, 21.936], [9.502, 1.367, 23.699], [4.254, 4.948, 18.094], [2.502, 1.372, 23.706], [4.252, 2.668, 23.33], [6.003, 1.369, 23.696], [9.395, 4.501, 17.977], [6.146, 9.16, 18.364], [1.656, 0.316, 17.548], [2.503, 9.064, 23.743], [2.502, 3.817, 23.749], [5.332, 7.389, 17.509], [6.753, 2.988, 16.87], [9.499, 3.813, 23.748], [0.755, 9.391, 21.926], [4.245, 1.419, 21.743], [7.583, 5.33, 18.042], [2.501, 6.622, 23.69], [7.948, 8.255, 18.444], [7.751, 1.415, 21.741], [9.504, 5.785, 19.952], [0.483, 5.871, 17.743], [6.07, 2.578, 19.848], [6.224, 1.781, 14.7], [5.732, 1.16, 16.432], [0.488, 8.57, 19.216], [4.241, 6.667, 21.726], [5.904, 3.942, 18.376], [0.754, 7.914, 23.311], [6.005, 9.06, 23.738], [2.503, 0.01, 22.224], [7.753, 9.387, 21.92], [2.512, 5.544, 20.139], [4.486, 2.255, 17.907], [4.251, 9.392, 21.926], [1.71, 7.09, 16.469], [0.752, 2.668, 23.331], [4.231, 6.538, 19.309], [9.504, 6.617, 23.678], [0.928, 6.67, 19.581], [9.503, 5.248, 22.21], [2.502, 5.254, 22.215], [4.421, 1.176, 19.613], [5.989, 5.341, 20.038], [6.006, 3.814, 23.749], [9.501, 3.777, 16.247], [2.753, 5.746, 15.636], [6.001, 6.62, 23.677], [0.754, 1.419, 21.744], [7.752, 2.666, 23.327], [2.594, 0.301, 20.125], [8.094, 7.711, 15.253], [9.501, 9.058, 23.736], [6.082, 5.496, 15.13], [7.834, 1.489, 19.62], [9.504, 0.004, 22.219], [6.184, 9.547, 16.23], [7.751, 6.661, 21.722], [0.806, 10.43, 19.346], [5.963, 0.009, 20.082], [9.072, 9.577, 16.627], [3.767, 0.609, 15.677], [0.404, 0.392, 13.881], [2.588, 7.34, 18.368], [3.348, 1.187, 12.57], [10.674, 7.367, 15.181], [9.054, 2.894, 19.067], [7.691, 3.786, 14.958], [4.727, 7.693, 14.3], [2.352, 3.606, 17.306], [3.673, 9.523, 13.621], [4.217, 5.606, 14.06], [7.395, 3.107, 12.767], [5.545, 1.934, 12.651], [0.666, 4.259, 14.146]]}, "run_times": ["melt and quench of 2 cells with the learned potential PET-MAD, 64 runs (160 atoms): 2,143 to 5,660 s each on 4 vCPUs (AMD EPYC, Intel Xeon).", "r²SCAN relaxation, 124 runs (160 atoms): 97 to 1,588 s each on 16 vCPUs (AMD EPYC, Intel Xeon).", "HSE06 single point, 4 runs (160 atoms): 531 to 1,010 s each on 16 vCPUs (AMD EPYC, Intel Xeon)."]}